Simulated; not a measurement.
{"material": "amorphous Ga₂₂Ge₁₅Se₆₃", "nominal_atomic_percent": {"Ga": 22.0, "Ge": 15.0, "Se": 63.0}, "how_its_cells_were_made": "A learned potential (a NEP) cooled 6 melts of about 100 atoms (starting temperature 1200 K) at 0.7 K/ps, under 0.3 GPa, and another, PET-MAD, annealed them. VASP, in r²SCAN+rVV10 without spin, then relaxed each glass's atoms and volume at 0 K. The melts were cooled under a load, which was chosen to bring six trial glasses near their measured densities. So fast a quench leaves more disorder than a real glass has, and the composition may really crystallise or unmix.", "cell": "Number 2 of 6. One cell's values scatter about the glass's.", "atoms_in_the_cell": {"Ga": 22, "Ge": 15, "Se": 63}, "structure": {"method": "A learned potential's quench, last relaxed in r²SCAN+rVV10 by our DFT code.", "cubic_cell_side_angstrom": 14.214, "positions_angstrom": {"Ga": [[6.75, 10.08, 5.42], [6.79, 0.7, 5.24], [9.13, 13.04, 6.32], [12.73, 5.46, 8.06], [7.6, 5.92, 10.01], [10.21, 1.81, 4.25], [3.18, 0.81, 0.92], [4.3, 7.43, 10.76], [5.55, 2.12, 2.23], [11.34, 9.34, 13.35], [11.82, 1.38, 12.03], [2.86, 12.89, 12.7], [5.99, 0.9, 8.85], [13.87, 7.95, 0.26], [10.57, 7.74, 1.68], [4.73, 3.86, 9.56], [13.06, 11.66, 5.16], [1.57, 2.9, 3.27], [10.75, 7.64, 9.15], [14.0, 0.76, 0.05], [8.25, 7.68, 12.43], [0.07, 14.18, 10.43]], "Ge": [[4.68, 7.54, 4.83], [2.29, 6.89, 12.93], [2.21, 10.2, 5.1], [5.99, 1.33, 12.66], [2.85, 1.43, 8.98], [10.7, 4.09, 9.99], [7.27, 7.5, 2.92], [4.74, 12.46, 3.68], [13.7, 0.61, 3.75], [9.68, 4.55, 3.15], [12.07, 12.33, 12.51], [11.01, 10.47, 7.17], [1.48, 6.12, 5.58], [0.05, 11.09, 13.08], [5.86, 10.57, 11.96]], "Se": [[7.7, 5.39, 2.05], [10.06, 2.55, 1.97], [3.81, 5.54, 5.62], [7.48, 13.71, 12.84], [3.3, 3.12, 1.59], [10.21, 3.05, 12.06], [6.66, 11.15, 3.32], [8.34, 10.89, 7.12], [0.87, 4.98, 13.16], [11.9, 9.56, 5.23], [13.42, 5.65, 0.51], [1.42, 8.15, 4.19], [5.2, 13.91, 1.76], [2.79, 11.28, 3.07], [8.75, 4.34, 8.69], [12.27, 3.09, 8.57], [13.7, 2.27, 1.92], [9.5, 3.82, 5.37], [6.73, 2.71, 0.2], [1.93, 8.48, 0.42], [13.38, 8.97, 12.11], [11.0, 6.72, 6.99], [0.05, 1.82, 12.09], [11.69, 14.21, 14.1], [12.32, 1.54, 5.38], [1.95, 7.67, 10.71], [3.59, 1.02, 12.73], [8.79, 13.94, 4.12], [12.34, 9.45, 1.45], [0.34, 4.79, 4.03], [5.38, 6.06, 8.96], [2.58, 3.36, 10.35], [7.53, 5.44, 12.3], [11.88, 13.7, 10.43], [11.43, 6.12, 3.13], [1.74, 0.83, 4.45], [4.5, 2.44, 7.49], [11.66, 9.9, 9.3], [6.64, 2.51, 10.62], [10.37, 7.17, 13.51], [7.97, 0.77, 7.43], [12.06, 6.08, 10.48], [6.24, 2.8, 4.33], [7.12, 12.37, 10.96], [1.26, 12.13, 11.06], [0.74, 0.69, 8.26], [10.03, 11.2, 12.78], [7.08, 7.57, 5.41], [7.13, 9.43, 13.59], [4.56, 6.29, 12.86], [4.19, 13.73, 9.55], [4.93, 7.85, 2.51], [0.85, 6.06, 7.82], [4.3, 9.48, 6.27], [1.48, 13.35, 0.64], [8.83, 9.15, 2.46], [4.26, 11.24, 13.58], [8.52, 8.18, 9.98], [5.19, 9.55, 9.99], [11.51, 12.82, 6.91], [13.0, 12.69, 3.03], [4.91, 13.44, 5.77], [0.93, 11.6, 6.48]]}}, "density": {"method": "The volume that VASP's r²SCAN+rVV10 gave after the learned potential's quench.", "known_error": "It was about 4% under the measured density in 32 chalcogenide glasses and films.", "g_per_cm3": 4.39}, "thermal_conductivity": {"method": "Calculated by the harmonic theory of Allen and Feldman, in r²SCAN+rVV10 without spin, by our plane-wave PAW DFT code. That relaxed the cell's atoms again at its volume, to 0.003 eV/Å, and found its force constants by perturbation theory, at 420 eV and Γ. They were interpolated to 4×4×4 wavevectors. The long-ranged forces of the Born charges are left out in this cell, where the filled and empty levels at that k-point, which may be a defect's, lie within 0.5 eV, and the levels there are smeared by 0.05 eV. A mode's diffusivity sums its couplings to the others by the heat flux, and we gave that sum's delta function a Gaussian's standard deviation of 0.46 meV, which is four spacings of the lower half of the modes. The modes have Bose–Einstein statistics, and the structure is frozen at every temperature. Anharmonicity, the long free paths of sound waves, any electrons' heat and a film's interfaces are left out.", "known_error": "It usually reads low, and it failed its check on changes. For about 35 chalcogenide glasses and films at room temperature, it gave a median of about 0.75 of the measured value, and 0.6 to 1.15 for eight in ten. Most bulk selenides read about 0.7, as did Ge₂Sb₂Te₅, the best-measured film, while one laboratory's films and two Te-rich glasses mostly read high. It followed the changes among bulk Ge–Ga–Se glasses, but among like tellurides it did worse than assuming none. Other temperatures are unchecked, and many such glasses soften or crystallise below 600 K.", "at_300_k_w_per_m_k": 0.175, "along_x_y_and_z_at_300_k_w_per_m_k": [0.215, 0.187, 0.124], "by_temperature_w_per_m_k": {"100 K": 0.154, "150 K": 0.166, "200 K": 0.171, "250 K": 0.174, "300 K": 0.175, "400 K": 0.177, "500 K": 0.178, "600 K": 0.178}}, "run_times": ["r²SCAN+rVV10 relaxation, perturbation theory and Allen–Feldman sums in our DFT code (100 atoms): 2,941 s on 16 vCPUs (AMD EPYC)."]}